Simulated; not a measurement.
{"material": "amorphous Al₆₄Ti₁₆Hf₁₃La₇ oxide", "family": "amorphous high-κ oxides", "design": {"base": "Al", "second": "Hf", "second_percent": 13, "third": "Ti", "third_percent": 16, "fourth": "La", "fourth_percent": 7, "nitrogen": 0}, "nominal_atomic_percent": {"Al": 24.2, "Hf": 4.91, "La": 2.65, "O": 62.19, "Ti": 6.05}, "method": "One cell of this glass, which learned potentials quenched from the melt and DFT then relaxed. One cell's values scatter about the glass's. Springs kept the hot anions from pairing. So fast a quench leaves more disorder than a real glass has, and the composition may really crystallise or unmix. VASP then calculated the cells in r²SCAN+rVV10 at one k-point, without spin. A cell counts as relaxed if no force is over 0.15 eV/Å. A learned potential proposes how the ions follow a strain or a field, and directions in which it slides are pinned. That can leave one cell's modulus a fifth too high. The moduli are Voigt's averages, an upper bound. Neighbours are counted within 1.32 times the cation's usual distance to its three nearest anions, and their means are over the cations. The mean bond length averages each kind of bond's median. The formation energy is from the elements' crystals and molecules, whose runs had their own cutoff and k-meshes, with no correction. The electrons' responses are plain r²SCAN's. The spectrum is of independent electrons on a finer mesh, with the empty bands raised by HSE06's shift. Tauc's line is fitted where α is 30,000 to 200,000 per cm, and no gap is given where it ends well below the cells' lowest transitions. The index is at 633 nm, from ε∞ in a finite field, with that spectrum's dispersion.", "check_against_measurements": {"summary": "Against measurements on dense films and bulk glasses of oxides and oxynitrides, this method's mean error, and its root-mean-square error in a change, were: density 1% low and 5% (45 cases); Young's modulus 18% low and 21% (29 cases); index 1% high and 3% (34 cases); dielectric constant κ 3% low and 37% (76 cases); Tauc gap 13% low and 23% (31 cases, and 1 with no value). Over amorphous materials of all sorts, they were 1% high and 2% for 50 bond lengths, and 1% high and 13% for 53 coordination numbers. No formation energy or thermal conductivity was compared.", "properties": {"density": {"bar": "met", "least_change_taken_as_resolved": "12%"}, "Young's modulus": {"bar": "missed, with an error in a change of 21% (23% among films), against a bar of 11% and 64% for predicting no change", "least_change_taken_as_resolved": "26%"}, "refractive index": {"bar": "missed, with an error in a change of 4.1% among films, against a bar of 3.5% and 19% for predicting no change", "least_change_taken_as_resolved": "7%"}, "dielectric constant κ": {"bar": "missed, with an error in a change of 37% (45% among films), against a bar of 15% and 90% for predicting no change", "least_change_taken_as_resolved": "57%"}, "Tauc gap": {"bar": "missed, with an error in a change of 23%, against a bar of 9% and 39% for predicting no change", "least_change_taken_as_resolved": "26%"}, "mean bond length": {"bar": "missed, with an error in a change of 2.7% among films, against a bar of 2% and 22% for predicting no change", "least_change_taken_as_resolved": "4%"}, "mean coordination number": {"bar": "missed, with an error in a change of 13% (15% among films), against a bar of 10% and 69% for predicting no change", "least_change_taken_as_resolved": "17%"}}}, "atoms_in_the_cell": {"Al": 25, "Hf": 5, "La": 3, "O": 64, "Ti": 6}, "density_g_per_cm3": 4.785, "youngs_modulus_gpa": 172.09, "mean_coordination": 5.256, "mean_bond_length_angstrom": 1.962, "formation_energy_ev_per_atom": -3.36, "static_dielectric_constant": 15.563, "refractive_index": 1.922, "tauc_gap_ev": 4.328, "bulk_modulus_gpa": 140.923, "shear_modulus_gpa": 66.369, "electronic_dielectric_constant": 3.592, "hse06_gap_between_levels_at_gamma_ev": 4.268, "failures": [], "structure_from_the_learned_potential": {"cubic_cell_side_angstrom": 10.464, "positions_angstrom": {"Al": [[3.873, 6.374, 8.146], [7.123, 2.513, 0.952], [9.792, 0.854, 0.756], [3.721, 2.219, 5.835], [8.244, 6.787, 8.357], [2.988, 1.239, 0.379], [5.535, 5.433, 5.578], [6.139, 8.316, 6.189], [0.903, 6.095, 8.259], [7.834, 3.748, 7.121], [1.198, 9.957, 9.672], [2.462, 7.224, 0.279], [8.581, 9.249, 4.694], [4.99, 3.305, 8.794], [2.409, 5.854, 5.535], [1.006, 5.93, 3.135], [9.702, 3.732, 2.373], [4.204, 5.896, 2.981], [0.9, 0.414, 5.261], [9.09, 1.66, 4.05], [5.924, 1.321, 3.517], [6.755, 7.152, 3.405], [7.801, 9.969, 2.053], [6.916, 4.166, 3.709], [1.861, 2.413, 3.386]], "Hf": [[2.413, 4.075, 0.911], [3.372, 9.736, 7.589], [3.408, 9.687, 4.369], [0.897, 9.533, 2.51], [6.618, 1.016, 6.682]], "La": [[6.125, 5.565, 0.307], [6.351, 9.276, 9.404], [9.631, 7.141, 1.023]], "O": [[1.906, 0.594, 3.653], [3.419, 2.911, 9.918], [1.215, 8.477, 0.299], [2.878, 8.907, 2.568], [9.936, 7.251, 8.0], [7.877, 0.939, 0.742], [1.597, 9.085, 5.219], [9.504, 9.672, 1.486], [2.496, 0.703, 9.086], [9.439, 8.011, 5.563], [6.904, 4.359, 5.65], [1.303, 0.444, 0.848], [2.904, 2.315, 1.857], [8.574, 3.704, 0.787], [6.444, 9.162, 1.263], [1.456, 4.46, 7.537], [0.888, 5.156, 4.881], [1.133, 3.858, 2.558], [9.828, 5.483, 2.484], [5.149, 0.21, 7.883], [8.541, 3.365, 3.692], [1.546, 9.059, 8.159], [6.063, 3.226, 10.263], [4.007, 5.786, 6.41], [1.726, 6.027, 1.353], [10.325, 10.284, 6.652], [0.324, 2.163, 4.729], [7.912, 8.465, 3.225], [8.395, 1.704, 5.979], [6.351, 6.952, 5.126], [4.307, 8.079, 8.277], [2.43, 6.27, 9.226], [6.354, 2.793, 7.652], [3.708, 2.866, 7.473], [6.944, 7.711, 7.612], [2.874, 0.624, 5.988], [6.288, 2.77, 2.551], [4.112, 5.018, 1.459], [8.001, 5.018, 8.493], [9.905, 10.353, 4.118], [8.93, 2.698, 8.449], [9.412, 4.214, 6.422], [2.752, 6.291, 3.859], [9.925, 1.895, 2.212], [4.891, 10.418, 3.191], [0.853, 3.245, 9.97], [7.146, 5.626, 2.627], [7.835, 0.164, 8.123], [0.471, 7.704, 2.98], [4.157, 7.706, 0.417], [5.12, 7.42, 2.82], [4.917, 5.128, 8.818], [5.316, 1.722, 5.151], [7.103, 9.675, 5.631], [7.59, 0.659, 3.444], [1.663, 6.89, 6.754], [7.744, 7.256, 10.027], [10.329, 5.562, 9.689], [4.463, 8.891, 5.86], [4.255, 0.015, 0.503], [0.798, 2.065, 7.291], [2.734, 3.129, 4.776], [5.121, 4.799, 4.011], [10.105, 0.403, 9.472]], "Ti": [[1.981, 2.788, 8.422], [0.367, 8.333, 6.597], [0.486, 3.692, 5.961], [4.588, 9.063, 1.619], [9.437, 0.971, 7.794], [9.452, 3.998, 9.62]]}}, "structure_relaxed_by_dft": {"cubic_cell_side_angstrom": 10.457, "positions_angstrom": {"Al": [[3.867, 6.374, 8.135], [7.113, 2.513, 0.949], [9.78, 0.856, 0.752], [3.72, 2.222, 5.827], [8.24, 6.786, 8.351], [2.995, 1.24, 0.373], [5.541, 5.42, 5.578], [6.141, 8.305, 6.182], [0.91, 6.081, 8.256], [7.836, 3.728, 7.098], [1.195, 9.954, 9.669], [2.458, 7.216, 0.284], [8.581, 9.239, 4.693], [4.988, 3.312, 8.782], [2.416, 5.864, 5.527], [1.002, 5.932, 3.138], [9.692, 3.729, 2.368], [4.2, 5.895, 2.979], [0.907, 0.417, 5.269], [9.084, 1.658, 4.05], [5.924, 1.317, 3.523], [6.755, 7.148, 3.4], [7.791, 9.959, 2.051], [6.908, 4.161, 3.697], [1.856, 2.406, 3.378]], "Hf": [[2.397, 4.076, 0.907], [3.36, 9.726, 7.573], [3.411, 9.67, 4.362], [0.891, 9.539, 2.511], [6.603, 1.013, 6.688]], "La": [[6.112, 5.575, 0.306], [6.321, 9.283, 9.405], [9.623, 7.138, 1.039]], "O": [[1.906, 0.589, 3.653], [3.42, 2.919, 9.911], [1.21, 8.469, 0.297], [2.878, 8.906, 2.559], [9.935, 7.224, 7.986], [7.865, 0.936, 0.744], [1.606, 9.077, 5.241], [9.493, 9.667, 1.486], [2.491, 0.707, 9.077], [9.433, 8.0, 5.566], [6.903, 4.337, 5.637], [1.311, 0.438, 0.847], [2.889, 2.31, 1.848], [8.569, 3.695, 0.781], [6.439, 9.147, 1.268], [1.457, 4.456, 7.533], [0.895, 5.161, 4.886], [1.13, 3.859, 2.56], [9.815, 5.479, 2.494], [5.124, 0.227, 7.874], [8.531, 3.358, 3.683], [1.535, 9.057, 8.158], [6.056, 3.222, 10.249], [4.01, 5.786, 6.4], [1.714, 6.023, 1.355], [10.307, 10.272, 6.644], [0.323, 2.159, 4.727], [7.914, 8.458, 3.224], [8.387, 1.72, 5.987], [6.364, 6.939, 5.124], [4.296, 8.081, 8.272], [2.434, 6.258, 9.228], [6.354, 2.793, 7.651], [3.709, 2.855, 7.47], [6.938, 7.707, 7.613], [2.874, 0.624, 5.978], [6.28, 2.76, 2.548], [4.097, 5.02, 1.459], [8.005, 5.011, 8.478], [9.901, 10.345, 4.121], [8.924, 2.698, 8.429], [9.408, 4.238, 6.415], [2.747, 6.291, 3.849], [9.929, 1.891, 2.209], [4.891, 10.412, 3.191], [0.861, 3.224, 9.955], [7.132, 5.625, 2.606], [7.824, 0.175, 8.127], [0.476, 7.706, 2.991], [4.157, 7.689, 0.423], [5.11, 7.429, 2.843], [4.918, 5.131, 8.797], [5.316, 1.72, 5.153], [7.103, 9.67, 5.631], [7.588, 0.654, 3.448], [1.681, 6.885, 6.763], [7.748, 7.247, 10.02], [10.334, 5.548, 9.691], [4.473, 8.887, 5.855], [4.263, 0.009, 0.483], [0.794, 2.06, 7.266], [2.725, 3.124, 4.768], [5.124, 4.802, 4.004], [10.094, 0.399, 9.468]], "Ti": [[1.976, 2.772, 8.417], [0.37, 8.325, 6.594], [0.486, 3.694, 5.955], [4.578, 9.055, 1.62], [9.427, 0.971, 7.781], [9.421, 4.008, 9.595]]}}, "run_times": ["melt and quench on the learned potential PET-MAD-S 1.6 (with VASP's single points, to correct its pressure), 6 runs (98 to 103 atoms): 3,074 to 3,385 s each on 4 vCPUs (Intel Xeon).", "r²SCAN+rVV10 relaxation in VASP, 6 runs (98 to 103 atoms): 335 to 1,480 s each on 16 vCPUs (AMD EPYC).", "r²SCAN response to a field in VASP, 4 runs (98 to 103 atoms): 1,282 to 2,610 s each on 16 vCPUs (AMD EPYC).", "r²SCAN+rVV10 force constants in VASP, 4 runs (98 to 103 atoms): 525 to 989 s each on 16 vCPUs (AMD EPYC, Intel Xeon).", "r²SCAN+rVV10 elastic constants in VASP, 6 runs (98 to 103 atoms): 1,118 to 3,062 s each on 16 vCPUs (AMD EPYC, Intel Xeon).", "HSE06 levels in VASP, 4 runs (98 to 103 atoms): 150 to 390 s each on 16 vCPUs (AMD EPYC, Intel Xeon).", "r²SCAN optical spectrum in VASP, 4 runs (98 to 103 atoms): 483 to 1,212 s each on 16 vCPUs (AMD EPYC, Intel Xeon)."]}